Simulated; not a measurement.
{"material": "amorphous SiO₂/largely crystalline HfO₂ with an oxide layer of 75% Ta and 25% Sr", "family": "dipole layers between amorphous silica and largely crystalline hafnia", "design": {"dopant": "Ta", "codopant": "Sr", "share": 25}, "added_cations_1e14_per_cm2": {"Sr": 1.81, "Ta": 5.44}, "method": "Learned potentials made this structure. NEP89 quenched the two films, and PET-MAD relaxed them, and then, with every mass set to 25 u, melted the middle of the stack at 5000 K, held it at 3200 K for 4.5 ps, cooled it to 1400 K in 9 ps and then to 100 K, and relaxed it. r²SCAN at 500 eV (PAW, Γ point, dipole correction) then relaxed it for up to 12 steps, towards 0.12 eV/Å. Atoms tagged 0 stayed where the potentials put them, and those tagged 2 moved as one body. The undoped stacks' and crystalline oxides' values were calculated beforehand in the DFT code, with the same PAW files. A threshold shift is the vacuum step of a blank, which is the same stack with a layer of HfO₂, less this stack's.", "check_against_measurements": "This method missed its check: for six elements, differences between mean shifts were 0.32 V off, where 0.25 was allowed and predicting no change gives 0.44. That supports a large change's direction, and not its size. The other quantities are unchecked. Measured with Sr alone, in other stacks: the most negative of five caps of unknown dose (Kirsch et al., Applied Physics Letters, 2008), whose shifts were 0.25 to 0.6 V in size (Sivasubramani et al., VLSI Symposium 2007).", "limits": "There is no silicon channel, gate metal or fixed charge, and the layer was put at the interface by hand. The potentials have no explicit long-range electrostatics. PET-MAD's energies favour large dipoles more than r²SCAN's do, so it probably exaggerates differences between layers. The slab's free faces can set its gap. The melt's height is fixed by an assumed volume for each oxide, which the added thickness mostly repeats.", "note": "This is one small glass. Its step scatters from glass to glass by 0.6 to 1.2 V, depending on the layer, so only the mean of many is a prediction. A state's shares are as the DFT code divides it among the atoms, and another division would give other shares.", "zero_of_the_shifts": "The blank only adds HfO₂ to HfO₂, which should shift nothing, yet its vacuum step lies 0.26 ± 0.05 V from that of the stack with no layer, for an unknown cause. So the zero of these shifts is unsure by about that much, and those from the blank were mostly more negative than the measured ones.", "threshold_shift_of_all_cells_V": {"mean": -0.465, "standard_error": 0.065, "cells": 127, "mean_from_the_stack_with_no_layer": -0.205}, "r2SCAN": {"vacuum_step_hafnia_less_silica_eV": -2.673, "slab_gap_eV": 2.222, "highest_filled_state_shares": {"O": 0.95, "Si": 0.05, "Hf": 0.0, "Ta": 0.0, "Sr": 0.0}, "lowest_empty_state_shares": {"O": 0.37, "Si": 0.0, "Hf": 0.05, "Ta": 0.57, "Sr": 0.01}, "threshold_shift_V": 0.851, "largest_force_left_eV_per_angstrom": 0.117, "dopants": {"Sr": {"effective_coordination_number": 5.37, "oxygen_bond_angstrom": 2.533, "share_of_its_oxygens_on_Si": 0.42, "share_of_its_oxygens_on_Hf": 0.58}, "Ta": {"effective_coordination_number": 5.01, "oxygen_bond_angstrom": 1.935, "share_of_its_oxygens_on_Si": 0.29, "share_of_its_oxygens_on_Hf": 0.57}}, "Si_O_Si_bridges": 42, "oxygens_on_one_Si": 13, "O_O_bonds": 0}, "structure_from_the_learned_potentials": {"cell_angstrom": [10.5, 10.5, 30.0], "elements": "O O Si O O O O O O Si Si Si Si O O Si O Si O O O Si Si O O Si O O Si O O O O Si O Si Si O O Si O O O O O O O O Si O O O Si O O O O Si Si Si Si O Si Si O O O O O Si O O Hf O O Hf O Hf Hf O O O Hf Hf O O Hf O Hf O Hf O O O Hf O Hf O O O O O Hf O O O O O O O O O O O O O O O O Hf O O Hf Hf O O O Hf O O Hf Hf O O O Hf O O Hf Hf O Hf Hf Hf O O O Ta Ta O O O O O Sr O O Ta O O O O Sr O O Ta O Ta Ta", "tags": "1100100101001000111011101110101010011110011010010110010101100001001110102121212121212111222222121111122122221112111121111112112222112222122121221111111111111111111111111", "positions_angstrom": [[1.55, 1.621, 10.733], [4.431, 8.439, 10.079], [0.344, 5.976, 6.377], [9.718, 9.804, 5.566], [4.874, 3.046, 10.635], [4.152, 6.838, 8.064], [7.251, 0.693, 5.45], [9.122, 5.314, 10.985], [0.529, 8.757, 7.684], [9.656, 4.744, 12.394], [0.458, 9.596, 9.056], [3.5, 6.407, 6.637], [1.258, 0.893, 14.159], [6.832, 5.11, 6.927], [0.654, 3.058, 8.109], [5.507, 4.121, 6.796], [6.825, 10.392, 9.928], [9.05, 8.629, 11.371], [7.642, 5.946, 9.055], [6.113, 8.684, 8.07], [3.22, 1.622, 8.637], [3.961, 2.998, 9.225], [7.736, 6.057, 10.61], [4.323, 5.068, 6.18], [9.976, 8.015, 12.542], [4.249, 8.975, 11.578], [6.826, 1.467, 12.011], [5.189, 3.599, 8.304], [1.62, 2.098, 9.086], [5.562, 2.706, 5.924], [1.235, 0.028, 12.808], [8.28, 10.356, 7.653], [7.808, 7.558, 11.18], [6.818, 10.139, 8.336], [4.544, 0.043, 5.534], [1.916, 0.168, 11.312], [6.875, 10.428, 11.532], [8.068, 7.749, 14.902], [9.657, 8.977, 9.914], [5.759, 1.071, 6.087], [3.595, 9.379, 7.684], [1.36, 7.018, 13.992], [6.051, 3.744, 12.917], [9.48, 6.137, 7.307], [2.193, 2.254, 13.921], [8.721, 3.647, 7.657], [3.735, 7.748, 5.675], [1.558, 9.43, 10.298], [0.486, 8.895, 6.05], [0.813, 4.952, 12.363], [6.358, 5.451, 11.225], [1.92, 6.02, 6.855], [4.563, 8.34, 8.488], [7.458, 2.163, 14.455], [1.916, 9.595, 5.605], [2.521, 3.653, 9.532], [0.292, 7.362, 5.481], [5.226, 4.291, 11.564], [4.65, 9.52, 19.937], [8.717, 0.44, 6.182], [3.476, 9.358, 6.056], [0.119, 4.393, 5.898], [10.071, 3.192, 6.893], [7.325, 2.67, 12.949], [9.642, 1.796, 6.18], [0.574, 0.648, 8.68], [5.733, 9.407, 12.154], [3.487, 10.395, 11.638], [5.08, 0.258, 18.952], [8.234, 5.179, 7.794], [8.327, 9.922, 12.026], [5.866, 0.78, 7.683], [6.635, 5.927, 23.023], [1.113, 5.503, 18.645], [4.886, 7.041, 22.732], [2.837, 6.773, 18.339], [6.633, 4.554, 24.495], [4.81, 4.279, 20.439], [1.387, 3.264, 24.123], [4.252, 8.117, 19.113], [3.136, 4.555, 24.494], [6.871, 0.585, 20.993], [8.386, 8.514, 24.119], [1.404, 4.213, 20.352], [1.388, 9.769, 22.537], [10.027, 0.967, 17.169], [8.44, 4.208, 20.415], [1.203, 0.075, 18.734], [3.134, 5.927, 23.021], [3.135, 9.804, 24.495], [10.136, 0.681, 23.019], [10.136, 4.557, 24.496], [3.136, 2.114, 24.55], [6.636, 7.364, 24.548], [1.261, 9.521, 20.481], [1.387, 4.518, 22.54], [10.183, 4.63, 17.162], [7.725, 0.14, 16.157], [9.846, 8.446, 17.844], [3.165, 5.152, 14.174], [1.822, 0.238, 15.537], [8.384, 4.519, 22.541], [8.386, 3.263, 24.123], [10.152, 5.634, 20.933], [10.136, 2.116, 24.547], [3.135, 7.363, 24.546], [4.886, 1.792, 22.733], [10.136, 7.367, 24.547], [8.928, 5.275, 18.694], [6.712, 7.823, 17.442], [8.119, 7.601, 19.692], [8.384, 9.768, 22.535], [6.089, 8.817, 20.434], [10.173, 0.49, 20.765], [8.256, 0.137, 18.916], [3.127, 3.102, 20.212], [8.385, 7.043, 22.732], [10.042, 8.489, 20.829], [6.545, 5.699, 20.759], [8.196, 9.455, 20.52], [3.267, 10.083, 20.639], [8.436, 2.627, 18.929], [10.068, 7.012, 19.407], [6.635, 0.678, 23.023], [1.079, 3.696, 15.987], [3.105, 5.589, 20.774], [10.135, 9.807, 24.489], [1.387, 8.514, 24.119], [4.885, 9.765, 22.538], [1.387, 1.795, 22.732], [6.221, 7.156, 19.241], [0.918, 9.51, 16.887], [4.887, 4.516, 22.538], [6.636, 2.114, 24.549], [6.636, 9.805, 24.494], [4.886, 8.511, 24.122], [0.855, 2.882, 18.583], [8.385, 1.795, 22.732], [3.135, 0.678, 23.024], [8.21, 8.78, 16.608], [1.385, 7.044, 22.731], [6.691, 1.554, 19.324], [10.135, 5.929, 23.024], [4.887, 3.263, 24.121], [2.275, 8.088, 17.017], [4.876, 5.582, 18.7], [6.601, 3.171, 20.619], [8.846, 1.612, 15.668], [9.974, 7.321, 14.383], [3.462, 7.746, 12.381], [5.333, 3.02, 18.45], [10.138, 3.084, 20.666], [10.219, 1.387, 14.42], [10.138, 6.195, 16.028], [3.112, 1.598, 18.258], [1.55, 7.797, 19.559], [3.245, 5.244, 16.826], [2.632, 3.626, 15.108], [8.883, 3.329, 16.407], [6.133, 4.97, 15.971], [10.173, 8.983, 15.378], [3.991, 2.84, 16.155], [6.606, 6.173, 13.934], [9.073, 5.669, 13.602], [8.783, 3.342, 12.541], [2.409, 6.1, 12.713], [3.882, 5.143, 11.844], [10.056, 1.551, 19.085], [4.909, 4.356, 17.1]]}, "structure_after_r2SCAN": {"cell_angstrom": [10.5, 10.5, 30.0], "elements": "O O Si O O O O O O Si Si Si Si O O Si O Si O O O Si Si O O Si O O Si O O O O Si O Si Si O O Si O O O O O O O O Si O O O Si O O O O Si Si Si Si O Si Si O O O O O Si O O Hf O O Hf O Hf Hf O O O Hf Hf O O Hf O Hf O Hf O O O Hf O Hf O O O O O Hf O O O O O O O O O O O O O O O O Hf O O Hf Hf O O O Hf O O Hf Hf O O O Hf O O Hf Hf O Hf Hf Hf O O O Ta Ta O O O O O Sr O O Ta O O O O Sr O O Ta O Ta Ta", "tags": "1100100101001000111011101110101010011110011010010110010101100001001110102121212121212111222222121111122122221112111121111112112222112222122121221111111111111111111111111", "positions_angstrom": [[1.565, 1.626, 10.734], [4.43, 8.424, 10.078], [0.344, 5.976, 6.377], [9.718, 9.804, 5.566], [4.932, 2.972, 10.636], [4.152, 6.838, 8.064], [7.251, 0.693, 5.45], [9.232, 5.218, 10.971], [0.529, 8.757, 7.684], [9.783, 4.673, 12.386], [0.458, 9.596, 9.056], [3.5, 6.407, 6.637], [1.412, 0.934, 14.236], [6.832, 5.11, 6.927], [0.654, 3.058, 8.109], [5.507, 4.121, 6.796], [6.846, 10.387, 9.935], [9.104, 8.576, 11.367], [7.672, 5.919, 9.083], [6.113, 8.684, 8.07], [3.224, 1.617, 8.638], [3.977, 2.982, 9.231], [7.836, 5.964, 10.634], [4.323, 5.068, 6.18], [10.098, 8.03, 12.529], [4.273, 8.944, 11.577], [6.915, 1.393, 12.086], [5.189, 3.599, 8.304], [1.631, 2.103, 9.082], [5.562, 2.706, 5.924], [1.318, 0.119, 12.861], [8.28, 10.356, 7.653], [7.908, 7.445, 11.255], [6.818, 10.139, 8.336], [4.544, 0.043, 5.534], [1.942, 0.183, 11.327], [6.913, 10.373, 11.537], [8.194, 7.77, 14.835], [9.666, 8.936, 9.901], [5.759, 1.071, 6.087], [3.595, 9.379, 7.684], [1.453, 6.892, 14.025], [6.15, 3.636, 12.974], [9.48, 6.137, 7.307], [2.346, 2.304, 14.091], [8.721, 3.647, 7.657], [3.735, 7.748, 5.675], [1.538, 9.447, 10.329], [0.486, 8.895, 6.05], [0.946, 4.867, 12.356], [6.488, 5.32, 11.276], [1.92, 6.02, 6.855], [4.563, 8.34, 8.488], [7.641, 2.115, 14.532], [1.916, 9.595, 5.605], [2.555, 3.661, 9.558], [0.292, 7.362, 5.481], [5.344, 4.168, 11.602], [4.912, 9.608, 20.006], [8.717, 0.44, 6.182], [3.476, 9.358, 6.056], [0.119, 4.393, 5.898], [10.071, 3.192, 6.893], [7.45, 2.588, 13.011], [9.642, 1.796, 6.18], [0.574, 0.648, 8.68], [5.761, 9.358, 12.154], [3.506, 10.359, 11.655], [5.382, 0.341, 19.043], [8.234, 5.179, 7.794], [8.354, 9.84, 12.031], [5.866, 0.78, 7.683], [6.894, 6.044, 23.175], [1.291, 5.576, 18.747], [5.145, 7.158, 22.884], [3.051, 6.836, 18.484], [6.892, 4.671, 24.647], [5.057, 4.379, 20.585], [1.646, 3.381, 24.275], [4.508, 8.205, 19.197], [3.396, 4.672, 24.646], [7.1, 0.694, 21.142], [8.645, 8.631, 24.271], [1.632, 4.305, 20.485], [1.647, 9.886, 22.688], [10.267, 1.072, 17.301], [8.691, 4.315, 20.571], [1.435, 0.09, 18.841], [3.393, 6.044, 23.172], [3.394, 9.921, 24.647], [10.395, 0.798, 23.171], [10.394, 4.674, 24.648], [3.395, 2.231, 24.702], [6.895, 7.481, 24.7], [1.523, 9.606, 20.618], [1.646, 4.635, 22.691], [10.253, 4.743, 17.241], [7.99, 0.101, 16.316], [10.034, 8.478, 17.926], [3.312, 5.16, 14.249], [1.971, 0.195, 15.568], [8.643, 4.636, 22.692], [8.645, 3.38, 24.275], [10.399, 5.756, 21.079], [10.395, 2.232, 24.699], [3.394, 7.48, 24.698], [5.145, 1.909, 22.884], [10.395, 7.484, 24.699], [9.115, 5.39, 18.85], [6.995, 7.764, 17.553], [8.349, 7.698, 19.87], [8.643, 9.885, 22.687], [6.326, 8.912, 20.553], [10.513, 0.638, 20.923], [8.544, 0.266, 19.117], [3.389, 3.2, 20.395], [8.644, 7.16, 22.883], [10.277, 8.631, 20.936], [6.784, 5.809, 20.92], [8.412, 9.551, 20.672], [3.544, 10.18, 20.722], [8.709, 2.746, 19.097], [10.294, 7.122, 19.539], [6.894, 0.795, 23.174], [1.234, 3.822, 16.172], [3.352, 5.698, 20.898], [10.394, 9.924, 24.641], [1.646, 8.631, 24.271], [5.144, 9.882, 22.69], [1.646, 1.912, 22.884], [6.472, 7.228, 19.372], [1.086, 9.548, 16.978], [5.146, 4.633, 22.689], [6.895, 2.231, 24.7], [6.895, 9.922, 24.646], [5.145, 8.628, 24.273], [1.188, 2.895, 18.808], [8.644, 1.912, 22.883], [3.394, 0.795, 23.175], [8.434, 8.691, 16.592], [1.644, 7.161, 22.882], [6.96, 1.671, 19.474], [10.394, 6.046, 23.175], [5.146, 3.38, 24.273], [2.444, 8.142, 17.179], [5.122, 5.652, 18.841], [6.849, 3.28, 20.771], [9.015, 1.633, 15.8], [10.107, 7.322, 14.336], [3.512, 7.682, 12.371], [5.578, 3.101, 18.592], [10.384, 3.22, 20.836], [10.389, 1.444, 14.559], [10.101, 6.242, 16.088], [3.368, 1.648, 18.458], [1.794, 7.851, 19.745], [3.468, 5.345, 16.965], [2.777, 3.69, 15.27], [8.998, 3.361, 16.533], [6.305, 5.005, 16.048], [10.366, 8.914, 15.446], [4.132, 2.918, 16.34], [6.739, 6.125, 13.932], [9.244, 5.637, 13.591], [8.891, 3.285, 12.576], [2.537, 6.008, 12.718], [4.014, 5.049, 11.907], [10.32, 1.628, 19.218], [5.116, 4.428, 17.231]]}, "run_times": ["melt and quench of 2 cells with the learned potential PET-MAD, 64 runs (169 atoms): 2,132 to 3,980 s each on 4 vCPUs (AMD EPYC, Intel Xeon).", "r²SCAN relaxation, 128 runs (169 atoms): 130 to 752 s each on 16 vCPUs (AMD EPYC, Intel Xeon).", "HSE06 single point, 4 runs (169 atoms): 419 to 652 s each on 16 vCPUs (AMD EPYC)."]}